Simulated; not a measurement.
{"material": "amorphous SiO₂/largely crystalline HfO₂ with an oxide layer of 75% Sn and 25% Ga", "family": "dipole layers between amorphous silica and largely crystalline hafnia", "design": {"dopant": "Sn", "codopant": "Ga", "share": 25}, "added_cations_1e14_per_cm2": {"Ga": 1.81, "Sn": 5.44}, "method": "Learned potentials made this structure. NEP89 quenched the two films, and PET-MAD relaxed them, and then, with every mass set to 25 u, melted the middle of the stack at 5000 K, held it at 3200 K for 4.5 ps, cooled it to 1400 K in 9 ps and then to 100 K, and relaxed it. r²SCAN at 500 eV (PAW, Γ point, dipole correction) then relaxed it for up to 12 steps, towards 0.12 eV/Å. Atoms tagged 0 stayed where the potentials put them, and those tagged 2 moved as one body. The undoped stacks' and crystalline oxides' values were calculated beforehand in the DFT code, with the same PAW files. A threshold shift is the vacuum step of a blank, which is the same stack with a layer of HfO₂, less this stack's.", "check_against_measurements": "This method missed its check: for six elements, differences between mean shifts were 0.32 V off, where 0.25 was allowed and predicting no change gives 0.44. That supports a large change's direction, and not its size. The other quantities are unchecked. No measured shift was compared for Ga. No measured shift was compared for Sn.", "limits": "There is no silicon channel, gate metal or fixed charge, and the layer was put at the interface by hand. The potentials have no explicit long-range electrostatics. PET-MAD's energies favour large dipoles more than r²SCAN's do, so it probably exaggerates differences between layers. The slab's free faces can set its gap. The melt's height is fixed by an assumed volume for each oxide, which the added thickness mostly repeats.", "note": "This is one small glass. Its step scatters from glass to glass by 0.6 to 1.2 V, depending on the layer, so only the mean of many is a prediction. A state's shares are as the DFT code divides it among the atoms, and another division would give other shares.", "zero_of_the_shifts": "The blank only adds HfO₂ to HfO₂, which should shift nothing, yet its vacuum step lies 0.26 ± 0.05 V from that of the stack with no layer, for an unknown cause. So the zero of these shifts is unsure by about that much, and those from the blank were mostly more negative than the measured ones.", "threshold_shift_of_all_cells_V": {"mean": 0.114, "standard_error": 0.069, "cells": 120, "mean_from_the_stack_with_no_layer": 0.375}, "r2SCAN": {"vacuum_step_hafnia_less_silica_eV": -1.54, "slab_gap_eV": 3.042, "highest_filled_state_shares": {"O": 0.94, "Si": 0.0, "Hf": 0.04, "Sn": 0.0, "Ga": 0.02}, "lowest_empty_state_shares": {"O": 0.59, "Si": 0.02, "Hf": 0.05, "Sn": 0.34, "Ga": 0.0}, "threshold_shift_V": 0.189, "largest_force_left_eV_per_angstrom": 0.111, "dopants": {"Ga": {"effective_coordination_number": 4.48, "oxygen_bond_angstrom": 1.902, "share_of_its_oxygens_on_Si": 0.1, "share_of_its_oxygens_on_Hf": 0.9}, "Sn": {"effective_coordination_number": 4.71, "oxygen_bond_angstrom": 2.011, "share_of_its_oxygens_on_Si": 0.25, "share_of_its_oxygens_on_Hf": 0.67}}, "Si_O_Si_bridges": 44, "oxygens_on_one_Si": 8, "O_O_bonds": 0}, "structure_from_the_learned_potentials": {"cell_angstrom": [10.5, 10.5, 29.0], "elements": "O O O O Si O O Si O Si O Si O O O O O Si Si O O Si Si Si O Si O O O Si O O O Si Si O O O Si O Si O O Si O Si O O Si O O O O O Si O O O O O O Si O Si Si O O O Si O O Si O O Hf O O O O O Hf O Hf Hf O O O Hf Hf O Hf Hf O O Hf Hf O O O O O O O O O Hf O O Hf Hf O O O O O O O Hf O O O Hf Hf Hf O Hf Hf O O O Hf O O O Hf O O O Hf O Hf O Hf O O O Sn O O O Sn O Sn O O Sn O O Ga O O Ga Sn O Sn O O", "tags": "11101010110011101010101001111111010100000111000000000001100111001111000111221212221211212222211111112212122121221211212111211122221221122111212211111111111111111111111", "positions_angstrom": [[2.29, 6.216, 11.397], [7.861, 8.438, 9.663], [0.338, 2.508, 12.408], [5.884, 2.443, 5.512], [0.289, 2.999, 10.891], [0.564, 1.267, 5.427], [6.394, 2.582, 11.768], [8.22, 1.629, 8.312], [8.638, 6.07, 9.567], [2.103, 5.345, 10.048], [4.979, 0.571, 7.278], [3.121, 4.092, 7.695], [7.178, 0.012, 11.393], [0.404, 8.681, 9.894], [8.536, 4.934, 16.389], [8.508, 2.124, 5.273], [9.385, 9.386, 11.758], [9.2, 8.319, 5.89], [1.434, 7.891, 8.959], [8.0, 7.351, 5.284], [5.624, 1.1, 9.734], [5.835, 0.018, 8.531], [7.897, 9.071, 11.184], [1.862, 1.843, 8.79], [3.276, 1.653, 5.644], [4.352, 7.836, 9.05], [8.161, 1.894, 9.894], [9.468, 3.878, 10.64], [10.061, 6.045, 11.914], [1.042, 6.537, 12.449], [7.446, 5.071, 11.813], [1.012, 8.147, 12.52], [7.012, 6.582, 7.561], [8.873, 5.321, 11.003], [3.934, 6.487, 6.182], [2.889, 8.345, 9.514], [9.583, 1.3, 7.509], [5.411, 6.386, 5.488], [4.66, 1.943, 6.462], [0.157, 7.94, 5.24], [6.974, 6.236, 5.959], [1.495, 10.449, 11.557], [2.985, 1.307, 9.857], [6.778, 3.861, 12.725], [1.915, 0.639, 7.698], [9.534, 1.0, 5.906], [1.792, 3.168, 7.827], [2.84, 7.321, 5.323], [8.152, 7.243, 8.521], [7.395, 0.229, 8.124], [2.162, 9.77, 5.437], [4.149, 7.168, 7.624], [7.429, 4.682, 5.641], [3.195, 5.057, 6.407], [1.643, 8.293, 5.82], [4.108, 9.817, 11.577], [4.945, 6.996, 10.286], [9.048, 9.944, 5.638], [7.467, 2.858, 7.554], [5.287, 4.078, 13.51], [3.339, 4.922, 9.086], [6.844, 1.436, 10.743], [4.41, 3.12, 7.551], [1.981, 0.748, 6.053], [3.022, 0.511, 11.304], [0.492, 1.898, 9.708], [5.379, 9.054, 8.86], [1.552, 3.966, 10.61], [7.337, 3.072, 5.946], [9.196, 7.953, 7.493], [1.437, 8.235, 7.417], [0.459, 9.217, 11.435], [9.654, 0.579, 17.95], [7.562, 9.484, 15.73], [2.276, 0.542, 23.332], [0.524, 6.94, 23.756], [5.472, 6.31, 18.583], [2.28, 9.789, 21.747], [1.569, 3.686, 17.858], [5.777, 9.796, 21.744], [9.276, 0.543, 23.33], [5.777, 7.269, 21.945], [2.437, 10.092, 19.685], [5.776, 0.546, 23.328], [7.448, 8.598, 20.097], [9.152, 8.319, 18.156], [5.776, 2.019, 21.938], [9.351, 9.894, 19.643], [7.528, 8.383, 22.228], [7.527, 4.5, 23.701], [5.776, 5.795, 23.333], [0.528, 3.128, 22.23], [4.028, 4.5, 23.704], [5.827, 8.705, 17.922], [10.425, 4.779, 16.936], [0.538, 2.02, 18.609], [2.507, 6.447, 18.764], [0.611, 3.368, 20.185], [9.342, 3.234, 18.319], [0.458, 9.226, 16.376], [0.527, 4.498, 23.701], [9.277, 7.264, 21.935], [4.036, 0.712, 19.862], [7.53, 6.943, 23.755], [0.537, 8.572, 20.026], [7.528, 3.132, 22.227], [2.277, 7.261, 21.942], [7.723, 5.772, 19.577], [4.026, 8.381, 22.232], [7.359, 7.402, 18.547], [7.527, 9.75, 23.703], [0.525, 9.748, 23.698], [7.532, 3.31, 20.14], [2.277, 2.011, 21.94], [2.559, 1.051, 14.905], [0.678, 6.489, 16.501], [4.025, 6.941, 23.76], [5.882, 4.555, 19.518], [9.278, 2.014, 21.94], [6.202, 3.549, 17.907], [3.966, 3.895, 19.94], [2.158, 4.659, 19.551], [4.026, 3.132, 22.229], [4.022, 7.464, 17.74], [4.366, 7.027, 13.374], [9.28, 10.438, 16.028], [2.276, 5.792, 23.333], [5.776, 4.547, 21.746], [4.026, 1.691, 23.756], [4.028, 9.75, 23.705], [3.482, 5.604, 14.352], [7.526, 1.693, 23.753], [9.274, 9.792, 21.745], [8.093, 1.774, 16.286], [5.647, 10.11, 19.601], [9.278, 4.541, 21.744], [0.527, 1.69, 23.759], [4.072, 8.66, 20.012], [0.662, 7.578, 18.109], [3.799, 6.321, 16.138], [9.276, 5.794, 23.327], [0.567, 0.622, 20.055], [0.528, 8.378, 22.227], [2.279, 4.54, 21.748], [7.882, 3.394, 13.758], [5.886, 0.784, 17.822], [1.059, 2.266, 14.192], [1.164, 6.282, 9.099], [5.588, 1.059, 14.674], [2.052, 0.845, 17.899], [4.248, 2.246, 13.969], [7.62, 0.593, 19.642], [5.81, 10.243, 16.143], [6.983, 8.138, 12.155], [3.304, 1.71, 12.355], [7.506, 2.106, 18.239], [1.6, 5.948, 13.835], [2.8, 3.57, 14.406], [9.142, 4.542, 19.802], [10.458, 3.405, 15.399], [10.285, 0.786, 14.646], [8.476, 3.377, 15.415], [2.224, 10.14, 16.296], [2.385, 8.803, 17.991], [5.03, 8.094, 11.926], [10.458, 5.682, 18.937], [4.04, 9.255, 16.118]]}, "structure_after_r2SCAN": {"cell_angstrom": [10.5, 10.5, 29.0], "elements": "O O O O Si O O Si O Si O Si O O O O O Si Si O O Si Si Si O Si O O O Si O O O Si Si O O O Si O Si O O Si O Si O O Si O O O O O Si O O O O O O Si O Si Si O O O Si O O Si O O Hf O O O O O Hf O Hf Hf O O O Hf Hf O Hf Hf O O Hf Hf O O O O O O O O O Hf O O Hf Hf O O O O O O O Hf O O O Hf Hf Hf O Hf Hf O O O Hf O O O Hf O O O Hf O Hf O Hf O O O Sn O O O Sn O Sn O O Sn O O Ga O O Ga Sn O Sn O O", "tags": "11101010110011101010101001111111010100000111000000000001100111001111000111221212221211212222211111112212122121221211212111211122221221122111212211111111111111111111111", "positions_angstrom": [[2.329, 6.214, 11.384], [7.86, 8.439, 9.657], [0.342, 2.525, 12.372], [5.884, 2.443, 5.512], [0.303, 3.009, 10.857], [0.564, 1.267, 5.427], [6.428, 2.574, 11.791], [8.22, 1.629, 8.312], [8.685, 6.09, 9.552], [2.125, 5.347, 10.036], [4.979, 0.571, 7.278], [3.121, 4.092, 7.695], [7.201, 0.012, 11.398], [0.43, 8.695, 9.884], [8.737, 4.999, 16.278], [8.508, 2.124, 5.273], [9.411, 9.395, 11.735], [9.2, 8.319, 5.89], [1.453, 7.893, 8.955], [8.0, 7.351, 5.284], [5.636, 1.092, 9.747], [5.835, 0.018, 8.531], [7.925, 9.077, 11.172], [1.862, 1.843, 8.79], [3.276, 1.653, 5.644], [4.365, 7.834, 9.04], [8.165, 1.899, 9.892], [9.493, 3.892, 10.586], [10.104, 6.029, 11.903], [1.084, 6.533, 12.438], [7.48, 5.088, 11.761], [1.025, 8.142, 12.502], [7.012, 6.582, 7.561], [8.914, 5.333, 10.976], [3.934, 6.487, 6.182], [2.908, 8.34, 9.519], [9.583, 1.3, 7.509], [5.411, 6.386, 5.488], [4.66, 1.943, 6.462], [0.157, 7.94, 5.24], [6.974, 6.236, 5.959], [1.526, 10.452, 11.562], [2.998, 1.314, 9.838], [6.825, 3.895, 12.688], [1.915, 0.639, 7.698], [9.534, 1.0, 5.906], [1.792, 3.168, 7.827], [2.84, 7.321, 5.323], [8.152, 7.243, 8.521], [7.395, 0.229, 8.124], [2.162, 9.77, 5.437], [4.149, 7.168, 7.624], [7.429, 4.682, 5.641], [3.195, 5.057, 6.407], [1.643, 8.293, 5.82], [4.143, 9.837, 11.563], [4.978, 6.99, 10.265], [9.048, 9.944, 5.638], [7.467, 2.858, 7.554], [5.332, 4.14, 13.449], [3.357, 4.927, 9.076], [6.861, 1.433, 10.747], [4.41, 3.12, 7.551], [1.981, 0.748, 6.053], [3.045, 0.514, 11.275], [0.496, 1.887, 9.699], [5.387, 9.052, 8.851], [1.577, 3.962, 10.587], [7.337, 3.072, 5.946], [9.196, 7.953, 7.493], [1.437, 8.235, 7.417], [0.485, 9.222, 11.422], [9.868, 0.61, 17.819], [7.73, 9.517, 15.6], [2.494, 0.6, 23.188], [0.741, 6.998, 23.612], [5.69, 6.358, 18.436], [2.497, 9.846, 21.604], [1.782, 3.717, 17.717], [5.994, 9.854, 21.6], [9.493, 0.601, 23.186], [5.994, 7.326, 21.801], [2.642, 10.137, 19.55], [5.994, 0.603, 23.185], [7.656, 8.638, 19.953], [9.354, 8.367, 18.018], [5.994, 2.076, 21.795], [9.562, 9.933, 19.506], [7.745, 8.44, 22.084], [7.744, 4.558, 23.557], [5.993, 5.853, 23.189], [0.745, 3.186, 22.086], [4.245, 4.557, 23.561], [6.037, 8.763, 17.783], [10.626, 4.809, 16.801], [0.744, 2.055, 18.472], [2.715, 6.488, 18.636], [0.832, 3.408, 20.043], [9.544, 3.268, 18.198], [0.657, 9.246, 16.268], [0.744, 4.556, 23.558], [9.494, 7.322, 21.792], [4.246, 0.741, 19.731], [7.747, 7.0, 23.611], [0.747, 8.62, 19.884], [7.745, 3.19, 22.084], [2.494, 7.319, 21.798], [7.941, 5.822, 19.422], [4.243, 8.438, 22.088], [7.561, 7.446, 18.397], [7.744, 9.808, 23.559], [0.742, 9.805, 23.555], [7.733, 3.362, 19.998], [2.494, 2.069, 21.797], [2.714, 1.067, 14.82], [0.871, 6.518, 16.374], [4.242, 6.999, 23.616], [6.087, 4.614, 19.372], [9.495, 2.072, 21.797], [6.416, 3.602, 17.772], [4.183, 3.941, 19.792], [2.377, 4.692, 19.399], [4.243, 3.189, 22.086], [4.227, 7.512, 17.618], [4.392, 7.071, 13.316], [9.465, 10.44, 15.922], [2.493, 5.849, 23.19], [5.993, 4.604, 21.602], [4.243, 1.749, 23.612], [4.245, 9.807, 23.561], [3.579, 5.606, 14.283], [7.743, 1.75, 23.61], [9.491, 9.849, 21.601], [8.282, 1.791, 16.189], [5.862, 10.147, 19.471], [9.495, 4.599, 21.6], [0.744, 1.747, 23.616], [4.286, 8.695, 19.861], [0.867, 7.609, 17.974], [3.958, 6.337, 16.048], [9.494, 5.852, 23.184], [0.775, 0.673, 19.93], [0.745, 8.435, 22.083], [2.496, 4.598, 21.605], [7.93, 3.46, 13.732], [6.08, 0.84, 17.708], [1.204, 2.262, 14.087], [1.179, 6.287, 9.1], [5.715, 1.133, 14.604], [2.262, 0.883, 17.763], [4.353, 2.268, 13.877], [7.837, 0.635, 19.509], [5.997, 10.295, 16.036], [7.017, 8.137, 12.146], [3.342, 1.734, 12.305], [7.698, 2.152, 18.128], [1.672, 5.936, 13.807], [2.888, 3.576, 14.309], [9.349, 4.592, 19.661], [10.611, 3.388, 15.312], [10.469, 0.768, 14.54], [8.636, 3.415, 15.343], [2.417, 10.152, 16.182], [2.585, 8.838, 17.863], [5.077, 8.118, 11.876], [10.678, 5.712, 18.807], [4.239, 9.288, 16.005]]}, "run_times": ["melt and quench of 2 cells with the learned potential PET-MAD, 64 runs (167 atoms): 2,105 to 6,058 s each on 4 vCPUs (AMD EPYC, Intel Xeon).", "r²SCAN relaxation, 128 runs (167 atoms): 113 to 1,350 s each on 16 vCPUs (AMD EPYC, Intel Xeon).", "HSE06 single point, 4 runs (167 atoms): 551 to 1,048 s each on 16 vCPUs (Intel Xeon)."]}